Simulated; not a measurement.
{"title": "A matched pair for the selective deposition of Ru: Ru(EtCp)₂, with BuSH as the inhibitor, on Cu(100) and on SiOCH", "precursor": "Ru(EtCp)₂ [bis(ethylcyclopentadienyl)ruthenium]", "inhibitor": "BuSH [butanethiol]", "series": ["Selective deposition: Ru(EtCp)₂ [bis(ethylcyclopentadienyl)ruthenium], after BuSH [butanethiol], on two surfaces. The first is each member in turn, and the second is methylated amorphous SiO₂ (a model of SiOCH), with 2.8 Si–CH₃ and 1.4 OH per nm²"], "method": "Plane-wave PAW DFT, on periodic slabs. Learned potentials quenched any glass and proposed the poses and paths, and r²SCAN+rVV10 refined the lowest, so it gives the structures, bond lengths and charges. The other functionals' energies are single points on those structures, with hybrids only where the slab has a gap. A lower pose or path may exist, and only a few sorts of first reaction were searched. On a layer those were up to three sorts at what is left of the surface, and one attack on the inhibitor.", "known_errors": "Such calculations failed our test of whether they predict a measured selectivity. A kinetic rule, which we fixed beforehand, turned their energies into a call of growth on one surface, on the other, or with no selectivity. It was right for 22 of 50 published cases (44%), where always saying “no selectivity” is right for 25. Of the 25 selective cases it got 6 and had 3 backwards, and it called 9 of the other 25 selective. Where all the functionals agreed it was right for 19 of 38. On 24 further cases it got 11, as does that same guess. This tests the slabs, the energies and that rule together, and says nothing of any one energy's accuracy. The simpler comparisons of rates that are given here weren't tested themselves, and neither they nor the methods' agreement should be read as a forecast of whether or where a film grows. Each surface is one small, ideal patch, which is taken to stay as it is. A rate is that of the most reactive site that was found, however scarce, so a face with few such sites can seem as reactive as one with many. Steps, grain boundaries, dirt, later reactions, the precursor's decomposition in the gas and the growth of nuclei are left out, so a ratio of first steps' rates isn't a film's selectivity. This method's transition states missed our check against measurements: r²SCAN+rVV10 put 18 of 19, mostly of small molecules on silicon and metals, lower against the gas than experiments do, and was off by 0.38 eV on average (76% of their mean size, or 3.7 decades in a rate at 250 °C), and rev-vdW-DF2 by 0.30 eV (59%). A second check judged r²SCAN+rVV10's mean errors by pass marks that we fixed beforehand. Its measurements are mostly of small molecules, and its desorptions mostly of weakly bound ones, near 200 K. The 55 free-energy barriers to desorption from metals were 22% off, mostly too high, which passes, but is no better than guessing one value for all (rev-vdW-DF2 was 30% off, mostly too low, and misses). Without Au and Ag r²SCAN+rVV10's error is 32%, which would miss. The 31 on bare oxides and graphite were 18% off, which passes (rev-vdW-DF2 was 29% off, and misses). The 20 prefactors of desorption were 1.5 decades off, mostly too high, which only just passes, but is no better than guessing one value for all. The 16 free-energy barriers to a first reaction on metals were 26% off, mostly too low, which misses (rev-vdW-DF2 was 26% off, mostly too low, and misses). The 14 free-energy barriers to a layer's decomposition on metals were 51% off, mostly too high, which misses, and is no better than guessing one value for all (rev-vdW-DF2 was 50% off, and misses). The worst was four times too high, in a perfect layer that left its fragments no free site, and 3 more layers gave no value. The 10 chances that a precursor reacts at a collision were 4.2 decades off, too high in 8, which misses, and is no better than guessing one value for all (rev-vdW-DF2 was 4.0 decades off, too high in 8, and misses). About half of those references are our estimates from the dose that saturates a face, whereas the calculation is for its best site. The 12 chances that H₂ or CH₄ reacts at a collision with a metal were 1.6 decades off, too high in 12, which passes (rev-vdW-DF2 was 1.0 decades off, too high in 10, and passes). The 43 full layers' densities were 27% off, which misses. On metals the outcome was right for 42 of 43 molecules that react on heating, and 18 of 27 that leave whole, which misses. Another 5 of its slowest cases hadn't ended. No rate was checked for a precursor of Mo, Ru or Hf, on a native oxide, or for any precursor on a layer. The SiOCH slab may not be in its lowest form. ", "definitions": "Energies are electronic ones, in eV, with no zero-point term. A binding energy, a top and a reaction energy count from the surface and the molecule apart, and are negative where they lie lower. A reaction's top is its highest saddle, or what stands in for one, and its products may lie higher still. Its barrier is that top above the whole molecule's bound state, as it's given. No barrier was searched between that state and the gas or a path's start, so the desorption barrier is taken as the binding's size. A reaction's values are those of the site where its path was followed, and its product may lie lower at another. A table of the fastest reaction's rates takes each method's own fastest at each temperature. But on a layer each reaction's way in from the gas was followed too, and gives the top where it's the harder step. A layer's loss counts from the intact layer, with any co-reactant apart. It's that of one of the better-held molecules, so a weaker one may go sooner, and the last ones later. A method that has no value for it is given r²SCAN+rVV10's in the fates. Those and the uptakes are a freshly dosed layer's, before any co-reactant. A star marks what is bound to the surface, and ·H a molecule or ligand that has taken up a hydrogen.", "rates": {"about": "Rates are by transition-state theory, from each named method's energies on r²SCAN+rVV10's structures, with a value for each temperature. The spread is the range of the methods' logarithms. rev-vdW-DF2 and optB88-vdW are close kin, so their agreement shows little. Gases are ideal, with their translation, rigid rotation, symmetry number and spin. Calculated vibrations are r²SCAN+rVV10's harmonic ones, of the whole molecule and of the surface's light atoms that it engages. A small imaginary one counts as real, and any under 50 cm⁻¹ is raised to that. Estimated vibrations come from a rule of ours, which turns a gas's rigid motions into soft vibrations and is fitted to calculated ones, so their prefactors are only typical ones. On 919 calculated states, most of them outside that fit, it misses the free energy's thermal part by 12% on average (about 13-fold in a rate at 280 °C), and by far more with bulky ligands, so it's shifted to match a like calculated state where there is one. For a bulky precursor that is bonded or reacting on an insulator's layer, that shift instead comes from fits of ours to how tightly its structure is held, made on about 4,000 calculated states. With each face left out in turn, they miss those states' thermal part by 5% on average (about threefold in a rate at 250 °C). They're less sure in the most crowded states, and at a top that is no saddle. On a conductor's layer the same fits are used, and are less sure, since they were made on insulators. They're corrected there by half of their mean miss on the clean face, for that precursor or else for others. Every site is taken to cover 0.2 nm², to match the calculated one, to ignore its neighbours and to trap each molecule that strikes it while it's empty. Desorption follows from that by detailed balance. “At once” marks a constant over kT/h, about 10¹³ s⁻¹, where this theory fails and no spread is given. A reaction's rate is how fast an unreacted site is converted for good, if that were its only reaction. A product can fall back until its by-product leaves, or until a further step uses it up, which is assumed to take a second. Only the time that a site spends unreacted is counted, so a rate can exceed that step's. A layer's group that leaves as a molecule counts as lost only once it's in the gas. An H atom that splits off an arriving molecule on a metal is assumed not to return. The rate includes the wait for a molecule, so it can't exceed the collisions, and methods that all reach that limit may still differ on the barrier. Tunnelling, other conformers and a weakly bound molecule's free gliding are left out, so the spread isn't the whole error. These are single steps on an ideal face, and not rates of growth.", "celsius": [150, 250, 350], "pressures_Pa": {"precursor": 10, "inhibitor": 100}}, "surfaces": {"Cu(100)": {"is": "bare Cu(100)", "work_function_eV": {"r²SCAN+rVV10": 4.66}}, "SiOCH": {"is": "methylated amorphous SiO₂ (a model of SiOCH), with 2.8 Si–CH₃ and 1.4 OH per nm²", "note": "This is one patch of 1.5 nm² of one glass, whose sites differ from each other and from other patches'. It has strained small rings, and hollows about 5 Å deep. Its methyls are all on top, where a real low-k film also has them inside, and often pores.", "slab's_band_edges_from_the_vacuum_eV": {"r²SCAN+rVV10": {"highest_filled": -7.73, "lowest_empty": -1.43}, "HSE06-D3(BJ)": {"highest_filled": -8.57, "lowest_empty": -1.24}}}}, "precursor_on_the_clean_surfaces": {"Cu(100)": {"cell": "1.01 nm², 64 atoms before the gas, 4×4 k-points and 510 eV", "doubts": ["Some of these results are doubtful; see the notes after them."], "whole_molecule": {"held_by": "no bond or hydrogen bond, going by distances", "shortest_distances_Å": {"its C to the face's Cu": 2.49}, "bader_charge_of_the_bound_molecule_e": -0.02, "binding_energy_eV": {"r²SCAN+rVV10": -1.21, "rev-vdW-DF2": -0.87, "optB88-vdW": -1.04, "spread": "0.34 eV (28%)"}, "vibrations": "calculated", "desorption": {"log10_prefactor_per_second_at_250_C": 17.1, "log10_rate_constant_per_second": {"r²SCAN+rVV10": [3.5, 6.1, 7.9], "rev-vdW-DF2": [7.5, 9.4, 10.6], "optB88-vdW": [5.5, 7.8, 9.2], "spread": [4.0, 3.3, 2.7]}}}, "fastest_reaction_by_r²SCAN+rVV10_at_250_C": {"equation": "Ru(EtCp)₂ → C₁₄H₁₇Ru* + H*, by C–H scission", "doubts": ["Some of these results are doubtful; see the notes after them."], "sort": "scission of one of its C–H bonds", "lengths_at_its_top_Å": {"C–H, parting": 1.62}, "bader_charge_of_the_gas's_atoms_at_its_end_e": -0.67, "reaction_energy_eV": {"r²SCAN+rVV10": -1.18, "rev-vdW-DF2": -0.58, "optB88-vdW": -0.71, "spread": "0.60 eV (51%)"}, "vibrations": "calculated", "log10_prefactor_per_second_at_250_C": 12.5, "notes_on_the_results": {"doubts": ["By r²SCAN+rVV10 at 250 °C its H could return within a second, so its rate holds only if that H is carried off."]}}, "other_reactions": [{"equation": "Ru(EtCp)₂ → Ru(EtCp)* + EtCp*", "doubts": ["Some of these results are doubtful; see the notes after them."], "r²SCAN+rVV10": {"reaction_energy_eV": -1.81}, "notes_on_the_results": {"doubts": ["Its reaction energy is that of a lower form of the product, to which no way was calculated."]}}], "notes_on_the_results": {"doubts": ["The bound molecule comes within 2.6 Å of its periodic image, so its energy includes that contact."]}}, "SiOCH": {"cell": "1.45 nm², 109 atoms before the gas, 1×1 k-points and 540 eV", "whole_molecule": {"held_by": "no bond or hydrogen bond, going by distances", "shortest_distances_Å": {"its C to the face's H": 2.1}, "bader_charge_of_the_bound_molecule_e": 0.03, "binding_energy_eV": {"r²SCAN+rVV10": -0.84, "rev-vdW-DF2": -0.77, "optB88-vdW": -1.1, "HSE06-D3(BJ)": -0.97, "ωB97M-V": -0.9, "spread": "0.33 eV (39%)"}, "vibrations": "calculated", "desorption": {"log10_prefactor_per_second_at_250_C": 17.3, "log10_rate_constant_per_second": {"r²SCAN+rVV10": [8.6, 10.3, 11.4], "rev-vdW-DF2": [9.3, 10.9, 11.9], "optB88-vdW": [5.5, 7.8, 9.3], "HSE06-D3(BJ)": [7.0, 9.0, 10.3], "ωB97M-V": [7.8, 9.6, 10.8], "spread": [3.8, 3.1, 2.6]}}}, "fastest_reaction_by_r²SCAN+rVV10_at_250_C": {"equation": "O–H* + Ru(EtCp)₂ → O–Ru(EtCp)* + EtCpH", "doubts": ["Some of these results are doubtful; see the notes after them."], "sort": "exchange of its EtCp with the face's O–H", "lengths_at_its_top_Å": {"O–H, parting": 1.24, "H–C, forming": 1.35, "Ru–O, forming": 2.17}, "reaction_energy_with_the_by_product_in_the_gas_eV": {"r²SCAN+rVV10": 1.98, "rev-vdW-DF2": 1.89, "optB88-vdW": 1.57, "HSE06-D3(BJ)": 1.96, "ωB97M-V": 2.02, "spread": "0.45 eV (23%)"}, "desorption_barrier_of_the_by_product_eV": {"r²SCAN+rVV10": 1.73, "rev-vdW-DF2": 1.62, "optB88-vdW": 1.71, "HSE06-D3(BJ)": 1.57, "ωB97M-V": 1.57, "spread": "0.16 eV (9%)"}, "vibrations": "calculated", "log10_prefactor_per_second_at_250_C": 12.2, "notes_on_the_results": {"doubts": ["A stretch of its way has no located saddle, and a higher one may lie there."]}}}}, "inhibitor_on_the_clean_surfaces": {"Cu(100)": {"cell": "1.01 nm², 64 atoms before the gas, 4×4 k-points and 510 eV", "whole_molecule": {"held_by": "1 bond between its S and the face's Cu", "shortest_distances_Å": {"its S to the face's Cu": 2.3}, "bader_charge_of_the_bound_molecule_e": 0.03, "binding_energy_eV": {"r²SCAN+rVV10": -1.25, "rev-vdW-DF2": -0.99, "optB88-vdW": -1.08, "spread": "0.26 eV (21%)"}, "vibrations": "calculated", "desorption": {"log10_prefactor_per_second_at_250_C": 17.3, "log10_rate_constant_per_second": {"r²SCAN+rVV10": [3.2, 5.9, 7.8], "rev-vdW-DF2": [6.3, 8.4, 9.8], "optB88-vdW": [5.2, 7.5, 9.1], "spread": [3.1, 2.5, 2.0]}}}, "fastest_reaction_by_r²SCAN+rVV10_at_250_C": {"equation": "BuSH → SBu* + H*, by S–H scission", "doubts": ["Some of these results are doubtful; see the notes after them."], "sort": "scission of its S–H bond", "lengths_at_its_top_Å": {"S–H, parting": 1.65}, "bader_charge_of_the_gas's_atoms_at_its_end_e": -0.73, "reaction_energy_eV": {"r²SCAN+rVV10": -2.46, "rev-vdW-DF2": -1.9, "optB88-vdW": -1.86, "spread": "0.60 eV (24%)"}, "vibrations": "calculated", "log10_prefactor_per_second_at_250_C": 13.1, "notes_on_the_results": {"doubts": ["Its reaction energy is that of a lower form of the product, to which no way was calculated."]}}, "other_reactions": [{"equation": "BuSH → SH* + C₄H₉*", "doubts": ["Some of these results are doubtful; see the notes after them."], "r²SCAN+rVV10": {"reaction_energy_eV": -1.84}, "notes_on_the_results": {"doubts": ["Its reaction energy is that of a lower form of the product, to which no way was calculated."]}}]}, "SiOCH": {"cell": "1.45 nm², 109 atoms before the gas, 1×1 k-points and 540 eV", "whole_molecule": {"held_by": "1 hydrogen bond between its S and the face's H and 1 hydrogen bond between its H and the face's O", "shortest_distances_Å": {"its S to the face's H": 2.22, "its H to the face's O": 2.27}, "bader_charge_of_the_bound_molecule_e": 0.06, "binding_energy_eV": {"r²SCAN+rVV10": -0.76, "rev-vdW-DF2": -0.75, "optB88-vdW": -0.96, "HSE06-D3(BJ)": -0.87, "ωB97M-V": -0.77, "spread": "0.21 eV (28%)"}, "vibrations": "calculated", "desorption": {"log10_prefactor_per_second_at_250_C": 16.9, "log10_rate_constant_per_second": {"r²SCAN+rVV10": [9.3, 10.8, 11.7], "rev-vdW-DF2": [9.4, 10.8, 11.8], "optB88-vdW": [6.8, 8.8, 10.1], "HSE06-D3(BJ)": [7.9, 9.6, 10.8], "ωB97M-V": [9.1, 10.6, 11.6], "spread": [2.6, 2.0, 1.7]}}}, "fastest_reaction_by_r²SCAN+rVV10_at_250_C": {"equation": "OH* + BuSH → SBu* + H₂O", "sort": "condensation of its S–H with the face's O–H group", "lengths_at_its_top_Å": {"S–H, parting": 1.76, "Si–O, parting": 1.8, "H–O, forming": 1.11, "Si–S, forming": 2.4}, "reaction_energy_with_the_by_product_in_the_gas_eV": {"r²SCAN+rVV10": 0.29, "rev-vdW-DF2": 0.25, "optB88-vdW": 0.14, "HSE06-D3(BJ)": 0.13, "ωB97M-V": 0.24, "spread": "0.16 eV (55%)"}, "desorption_barrier_of_the_by_product_eV": {"r²SCAN+rVV10": 0.32, "rev-vdW-DF2": 0.26, "optB88-vdW": 0.31, "HSE06-D3(BJ)": 0.26, "ωB97M-V": 0.28, "spread": "0.06 eV (19%)"}, "vibrations": "calculated and estimated", "log10_prefactor_per_second_at_250_C": 11.5}, "other_reactions": [{"equation": "BuSH → SBu* + H*, by S–H scission, opening one of the face's Si–O bonds", "r²SCAN+rVV10": {"reaction_energy_eV": -0.4}, "notes_on_the_results": {"doubts": ["At 250 °C its product mostly falls back."]}}]}}, "inhibitor_layers": {"Cu(100)": {"form": "a layer of C₄H₉S from BuSH, held by S–Cu bonds (BuSH → C₄H₉S* + ½ H₂)", "molecules_in_the_cell": 6, "molecules_per_nm2": 5.9, "height_Å": 7.5, "bonds_to_the_face": {"S–Cu": {"for_each_molecule": 3.7, "mean_Å": 2.34}}, "share_of_the_face_hidden_from_above": 1.0, "widest_opening_from_above_Å": 0.0, "widest_opening_with_one_missing_Å": 1.7, "energy_of_adding_the_first_eV": {"r²SCAN+rVV10": -2.09, "rev-vdW-DF2": -1.68, "optB88-vdW": -1.7, "spread": "0.41 eV (20%)"}, "loss_by_heat": {"equation": "C₄H₉S* → C₄H₉* + S*", "doubts": ["Some of these results are doubtful; see the notes after them."], "reaction_energy_eV": {"r²SCAN+rVV10": 0.3, "rev-vdW-DF2": 0.44, "optB88-vdW": 0.5, "spread": "0.20 eV (67%)"}, "vibrations": "calculated and estimated", "log10_rate_of_crossing_its_top_per_molecule_per_second": {"r²SCAN+rVV10": [4.6, 6.3, 7.4], "rev-vdW-DF2": [3.3, 5.3, 6.6], "optB88-vdW": [3.3, 5.2, 6.6], "spread": [1.3, 1.1, 0.8]}, "notes_on_the_results": {"doubts": ["By r²SCAN+rVV10 at 250 °C its product mostly falls back, so its rate of crossing is an upper limit on its decomposing by this path.", "In C₄H₉S* → C₄H₉* + S* nothing was followed to the gas. Its products were reached by no joined path, and may still lie far above their lowest places. So the molecule may decompose nearly as fast as it crosses that top.", "Its reaction energy is that of a lower form of the product, to which no way was calculated.", "The layer is crowded, in that its weakest molecule gains 0.6 eV less than a lone one in r²SCAN+rVV10. Any one molecule's loss can relieve that, so a fast loss may only thin the layer."]}}}, "SiOCH": {"no_layer": "No layer was built, since by r²SCAN+rVV10 the whole molecule leaves within a second even at 100 °C, and no reaction that was found would leave a lasting product within an hour at 1 kPa and up to 400 °C."}}, "precursor_on_a_full_layer": {"Cu(100)": {"note": "These take the layer as given, though r²SCAN+rVV10 doesn't show it to stay at 150 or 250 or 350 °C.", "cell": "1.01 nm², with 148 atoms in the slab and its layer, 2×2 k-points and a cutoff of 510 eV", "doubts": ["Some of these results are doubtful; see the notes after them."], "not_searched": ["The clean face's reaction Ru(EtCp)₂ → Ru(EtCp)* + EtCp* wasn't searched here."], "whole_molecule": {"held_by": "no bond or hydrogen bond, going by distances", "shortest_distances_Å": {"its Ru to an inhibitor's H": 3.01}, "height_of_its_Ru_above_the_undisturbed_layer's_highest_heavy_atom_Å": 3.3, "bader_charge_of_the_bound_molecule_e": 0.02, "binding_energy_eV": {"r²SCAN+rVV10": -0.7, "rev-vdW-DF2": -0.65, "optB88-vdW": -0.95, "spread": "0.30 eV (43%)"}, "vibrations": "estimated", "desorption": {"log10_prefactor_per_second_at_250_C": 18.2, "log10_rate_constant_per_second": {"r²SCAN+rVV10": [11.2, 12.6, "at once"], "rev-vdW-DF2": [11.9, "at once", "at once"], "optB88-vdW": [8.3, 10.2, 11.5], "spread": [3.6, null, null]}}}, "notes_on_the_results": {"doubts": ["The bound precursor comes within 2.4 Å of its periodic image, so its energy includes that contact."]}}}, "precursor_on_a_layer_with_one_molecule_missing": {"Cu(100)": {"note": "These take the layer as given, though r²SCAN+rVV10 doesn't show it to stay at 150 or 250 or 350 °C.", "cell": "1.01 nm², with 134 atoms in the slab and its layer, 2×2 k-points and a cutoff of 510 eV", "doubts": ["Some of these results are doubtful; see the notes after them."], "not_searched": ["The clean face's reaction Ru(EtCp)₂ → Ru(EtCp)* + EtCp* wasn't searched here."], "whole_molecule": {"held_by": "no bond or hydrogen bond, going by distances", "shortest_distances_Å": {"its H to an inhibitor's H": 2.15}, "height_of_its_Ru_above_the_undisturbed_layer's_highest_heavy_atom_Å": 3.0, "bader_charge_of_the_bound_molecule_e": 0.01, "binding_energy_eV": {"r²SCAN+rVV10": -0.7, "rev-vdW-DF2": -0.64, "optB88-vdW": -0.95, "spread": "0.31 eV (44%)"}, "vibrations": "estimated", "desorption": {"log10_prefactor_per_second_at_250_C": 18.2, "log10_rate_constant_per_second": {"r²SCAN+rVV10": [11.3, 12.6, "at once"], "rev-vdW-DF2": [12.0, "at once", "at once"], "optB88-vdW": [8.2, 10.1, 11.4], "spread": [3.8, null, null]}}}, "fastest_reaction_by_r²SCAN+rVV10_at_250_C": {"equation": "Ru(EtCp)₂ → C₁₄H₁₇Ru* + H*, by C–H scission", "doubts": ["Its way in between the inhibitors wasn't followed all the way from the gas, and may have a higher point.", "Some of these results are doubtful; see the notes after them."], "sort": "scission of one of its C–H bonds", "lengths_at_its_top_Å": {"C–H, parting": 1.87}, "reaction_energy_eV": {"r²SCAN+rVV10": 1.06, "rev-vdW-DF2": 1.09, "optB88-vdW": 0.61, "spread": "0.48 eV (45%)"}, "vibrations": "estimated", "log10_prefactor_per_second_at_250_C": 12.6, "notes_on_the_results": {"doubts": ["By r²SCAN+rVV10 at 250 °C its H could return within a second, so its rate holds only if that H is carried off.", "The search met a form of the layer that lies 0.16 eV below the one that it was given, and its energies count from that.", "The search drew one of the face's own Cu atoms 2.2 Å up in the products, and the energies include that. No barrier to that was calculated."]}}, "notes_on_the_results": {"doubts": ["The bound precursor comes within 2.7 Å of its periodic image, so its energy includes that contact.", "The search met a form of the layer that lies 0.16 eV below the one that it was given, and its energies count from that."]}}}, "comparison": {"about": "These are calculated steps on ideal slabs, and no forecast of whether or where a film grows, even where the methods agree. A rule that we built on such steps called 22 of 50 published cases of selective deposition rightly (44%), where always saying “no selectivity” gets 25. What follows comes from the same states as the rates above. The precursor's uptake is how often an empty site gains it for at least a second. Where the bound molecule stays that long, every collision is assumed to count, less any that a calculated saddle before that state turns back. Otherwise it's the collisions times the chance of its likeliest reaction that leaves its central atom there. It has a range where a product can fall back or carry that atom off, or where the whole molecule, if it ignored its neighbours, would fill most sites but leaves within a second, as the further step that uses that state up takes a second or no time. Where r²SCAN+rVV10 has a by-product leave within that second, its calculated exit is the further step, and gives no range. By our own criterion the inhibitor stays where a lone molecule takes the layer's form within 100 s at 100 Pa, and then can't return to the gas within a second. A form that loses an H to a metal, or an acidic one to a bare metallic nitride's N or a metal's adsorbed O (whose hop to the metal is assumed), stays instead unless it's over 0.2 eV uphill in free energy, with that H adsorbed or gone as H₂ at 0.1 Pa, and always where we lack the H's energy. The layer is then taken to be complete, unless heat removes one of its molecules, or takes one over the top of a scission on a metal (other than a β hydrogen's), within a second, which may only thin it, and the precursor then has no rate. Nor has it where a form that wouldn't last crosses such a top, or loses one of two fragments other than H, sooner than it returns to the gas. Otherwise, where no form stays the surface is taken to be clean, though a few molecules may still break there, and where only another form does, whose layer wasn't calculated, the precursor has no rate. A layer is full by our own cut-off on what a further molecule gains, and a missing molecule's site is as it was before the inhibitor came. Further bonds, cross-links and reactions of a molecule's leftover ligands are left out, and only a few sorts of loss were searched. A form that has given off a by-product is assumed not to return, though on a hydroxylated oxide it might, by taking a neighbouring OH's proton.", "the_inhibitor's_fate": {"Cu(100)": {"r²SCAN+rVV10": ["thins or decomposes", "thins or decomposes", "thins or decomposes"], "rev-vdW-DF2": ["thins or decomposes", "thins or decomposes", "thins or decomposes"], "optB88-vdW": ["thins or decomposes", "thins or decomposes", "thins or decomposes"]}, "SiOCH": {"r²SCAN+rVV10": ["reacts too slowly to stay", "reacts too slowly to stay", "reacts too slowly to stay"], "rev-vdW-DF2": ["reacts too slowly to stay", "reacts too slowly to stay", "reacts too slowly to stay"], "optB88-vdW": ["reacts too slowly to stay", "reacts too slowly to stay", "reacts too slowly to stay"], "HSE06-D3(BJ)": ["reacts too slowly to stay", "reacts too slowly to stay", "reacts too slowly to stay"], "ωB97M-V": ["reacts too slowly to stay", "reacts too slowly to stay", "reacts too slowly to stay"]}}, "log10_of_the_precursor's_uptake_on_Cu(100)_over_that_on_SiOCH": {"without the inhibitor": {"r²SCAN+rVV10": ["17.1 to 22.8", 16.3, 12.9], "rev-vdW-DF2": ["12.4 to 15.3", 11.5, 9.0], "optB88-vdW": ["9.6 to 13.3", 9.9, 7.6], "spread": [9.5, 6.4, 5.3]}}, "at_250_C": {"the inhibitor": "By r²SCAN+rVV10, on Cu(100) the inhibitor thins or decomposes, and on SiOCH it reacts too slowly to stay. On Cu(100) heat breaks up a better-held molecule of the layer in very roughly 10^-6 s (C₄H₉S* → C₄H₉* + S*, +0.3 eV), though its fragments may rejoin. What that leaves can differ from the calculated gap.", "without the inhibitor": "By r²SCAN+rVV10, on Cu(100) the precursor is taken up by reacting (Ru(EtCp)₂ → C₁₄H₁₇Ru* + H*, by C–H scission), at about 10^2 s⁻¹. On Cu(100) that holds only if the H that it loses doesn't return. On SiOCH the precursor is taken up by reacting (O–H* + Ru(EtCp)₂ → O–Ru(EtCp)* + EtCpH), at under 10^-10 s⁻¹. On SiOCH part of that reaction's way has no calculated top, so the rate may be too high. Its calculated uptake is at least tenfold faster on Cu(100) by all 3 methods."}}, "run_times": {"about": "Measured hours of all the calculations that this pair draws on, most of which other records share. A card is a GPU.", "programs": ["dft", "dft", "PET-MAD-S 1.6.0", "simple-dftd3 1.7"], "r²SCAN+rVV10": {"core_hours": 2067.51, "card_hours": 0.04}, "rev-vdW-DF2": {"core_hours": 167.16}, "optB88-vdW": {"core_hours": 145.56}, "HSE06-D3(BJ)": {"core_hours": 0.17, "card_hours": 0.06}, "ωB97M-V": {"core_hours": 0.43, "card_hours": 0.14}, "searches, and other runs": {"core_hours": 504.25, "card_hours": 0.18}}}